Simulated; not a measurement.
{"formula": "Sc2VCo5B2", "space_group": "P4/mbm", "property": "magnetic ground state among collinear orders", "method": {"name": "r²SCAN", "program": "dft", "known_error": "On metals of V to Ni other than oxides and halides in our tests, it told rightly whether a magnet has a net moment or is an antiferromagnet in 82 of 96, made strong magnets' net moments 14% too large on average, and gave moments to 13 of 22 that have no magnetic order. Its competing phases and elements may have used any of our builds. Put on one zero, their energies agreed within 0.13 meV per atom in nine of ten, but about one magnetic run in fifty ended in another state."}, "notes": ["The moments are spins alone, and a site's is that within a sphere whose radius is about 0.4 of its atom's shortest bond.", "A label such as Co1 counts that element's sites, in the structure's order.", "The polarisation is averaged over about 0.1 eV.", "Moments that are too large can reverse the polarisation's sign, as they do in iron.", "r²SCAN puts the magnetic metals Cr, Fe and Co too low in energy beside many of their compounds, so one that has been made can seem unstable, most of all where that element is among its competing phases.", "In our tests r²SCAN made most magnetic metals' net moments too large, a few by over half. A weak moment can be several times too large, and even a large one may not be real."], "caution": "Some of these results are doubtful; see the notes after them.", "values": {"magnetic_order": "ferrimagnetic", "kind_of_order_is_decided_in_this_method": false, "net_moment_μB_per_formula_unit": 1.72, "magnetisation_T": 0.18, "site_moments_μB": {"Sc": -0.12, "V": 0.27, "Co1": -0.58, "Co2": 0.73, "B": -0.04}, "spin_polarisation_at_fermi_level_percent": 62, "list_of_orders": [{"order": "parallel spins", "energy_meV_per_magnetic_atom": -0.1}, {"order": "the ground state's order (spins opposed in none of the Co2–V pairs at 2.49 Å, all of the Co1–Co2 pairs at 2.52 Å and none of the Co1–Co1 pairs at 6.18 Å)", "energy_meV_per_magnetic_atom": 0}, {"order": "spins opposed in none of the Co2–V pairs at 2.49 Å, half of the Co1–Co2 pairs at 2.52 Å and none of the Co1–Co1 pairs at 6.18 Å (0.4 μB on V)", "energy_meV_per_magnetic_atom": 4.2}]}, "structure": {"cell": {"a": 8.743, "c": 2.92}, "sites": [["Sc", "4g", 0.1766, 0.6766, 0], ["V", "2a", 0, 0, 0], ["Co", "2c", 0, 0.5, 0.5], ["Co", "8j", 0.0676, 0.22, 0.5], ["B", "4g", 0.3799, 0.8799, 0]], "relaxed_in": "r²SCAN", "starting_structure": "a calculated one from the Alexandria database"}, "ground_state": {"method": "r²SCAN", "program": "dft", "energy_above_hull_meV_per_atom": 45}, "notes_on_the_results": {"notes": ["By their coarse meshes of k-points, the list's energies can be several meV off.", "The magnetic order is undecided, since the lowest states are too close to rank with confidence. One of them has a net moment of 2.2 μB per formula unit, and the values are for another. Spins are opposed in all of the Co1–Co2 pairs at 2.52 Å and in none of the Co2–Co2 pairs at 2.63 Å.", "This is the lowest state found from 54 collinear starts. The list's distances and energies, per Co, are from rougher runs with fewer k-points, on the structure relaxed from parallel spins. With the two compared states relaxed and with the full k-points, this state lies 0.9 meV per Co below parallel spins. The list leaves out further states, from +4.8 up."]}}